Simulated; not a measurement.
{"formula": "AgAu4Bi", "space_group": "P6/mmm", "property": "relaxed structure and formation energy", "method": {"name": "r²SCAN", "program": "dft", "known_error": "On alloys and other crystals with few anions or none in our tests, it missed measured formation enthalpies by 0.05 eV per atom and volumes by 1.5% on average. Its competing phases and elements may have used any of our builds. Put on one zero, their energies agreed within 0.13 meV per atom in nine of ten, but about one magnetic run in fifty ended in another state."}, "notes": ["A learned potential took the relaxation's first steps, and DFT finished it. No distortion of lower symmetry was looked for, except any that an order of spins or orbitals brings, so the crystal may be unstable against one.", "The values with spin–orbit coupling rest on a further run, with no atom moved. All the others leave it out. In our tests on four compounds of Pb, formation energies lay 0.12 eV per atom below measured enthalpies on average without the coupling, and 0.03 below with it.", "The hull is built from a list of measured and predicted phases of these elements, in the same method. Most of those were relaxed by a learned potential and then loosely by DFT, which in a few left the potential's cell as it was.", "In our tests the cohesive energies of 22 transition metals missed by 0.4 eV per atom on average, and a compound carries its elements' errors in proportion.", "Without spin–orbit coupling, which lowers free atoms of Tl, Pb, Bi and Po, the cohesive energy is too high.", "The states at the Fermi level are averaged over about 0.1 eV.", "The formation energy is relative to fcc Ag, fcc Au and rhombohedral Bi.", "Our list of phases has no other structure of this formula, so none was compared."], "structure": {"cell": {"a": 4.801, "c": 5.947}, "sites": [["Ag", "1a", 0, 0, 0], ["Au", "4h", "1/3", "2/3", 0.2374], ["Bi", "1b", 0, 0, 0.5]], "relaxed_in": "r²SCAN", "before_relaxation": {"source": "a calculated one from the Alexandria database", "space_group": "P6/mmm", "cell": {"a": 4.87, "c": 5.919}, "sites": [["Ag", "1a", 0, 0, 0], ["Au", "4h", "1/3", "2/3", 0.2409], ["Bi", "1b", 0, 0, 0.5]]}}, "values": {"formation_energy_eV_per_atom": 0.065, "energy_above_hull_meV_per_atom": 109, "cohesive_energy_eV_per_atom": 3.08, "band_gap_eV": 0.0, "states_at_fermi_level_per_eV_per_atom": 0.33, "unenhanced_sommerfeld_coefficient_mJ_per_K2_per_mol_of_atoms": 0.78, "density_g_per_cm3": 15.46, "volume_Å3_per_atom": 19.78, "magnetic_order": "none", "formation_energy_with_spin_orbit_eV_per_atom": 0.11, "band_gap_with_spin_orbit_eV": 0.0, "states_at_fermi_level_with_spin_orbit_per_eV_per_atom": 0.36, "dimensions_of_bonding": 3, "is_polar": false, "nearest_neighbours_Å": {"Au–Au": 2.77, "Ag–Bi": 2.97}, "neighbours": {"Ag": "2 Bi at 2.97 Å and 12 Au at 3.11 Å", "Au": "5 Au (3 at 2.77, 1 at 2.82 and 1 at 3.12 Å), 3 Ag at 3.11 Å and 3 Bi at 3.18 Å", "Bi": "2 Ag at 2.97 Å and 12 Au at 3.18 Å"}, "lowest_mixture_of_other_formulas": [{"formula": "AgAu3", "space_group": "Pm-3m", "share_of_atoms": 0.667, "formation_energy_eV_per_atom": -0.06, "structure_is_from": "the Materials Project"}, {"formula": "AuBi", "space_group": "P6_3/mmc", "share_of_atoms": 0.333, "formation_energy_eV_per_atom": -0.012, "structure_is_from": "Alexandria"}], "energy_above_that_mixture_meV_per_atom": 109}, "notes_on_the_results": {"notes": ["No lower state came from starting with parallel spins."]}, "run_times": {"relaxation_and_ground_state": ["The learned potential PET-MAD, first guess at the structure, which DFT may not use (6 atoms): 12 s on 4 vCPUs (AMD EPYC).", "r²SCAN single point, 5 runs (6 atoms): from 4 s (100 k-points, spin-polarised) to 11 s (1,089 k-points) on 4 vCPUs (AMD EPYC), summing to 38 s.", "r²SCAN relaxation (6 atoms, 384 k-points, 6 steps): 11 s on 4 vCPUs (AMD EPYC).", "r²SCAN relaxation (6 atoms, 1,089 k-points, 4 steps): 6 s on 16 vCPUs (Intel Xeon).", "r²SCAN single point with band energies (6 atoms, 448 k-points, bands at 162 k-points): 16 s on 4 vCPUs (AMD EPYC).", "r²SCAN single point with density of states (6 atoms, 180 k-points, 1,440-point k-mesh for the density of states): 14 s on 4 vCPUs (Intel Xeon).", "r²SCAN+SOC single point with density of states (6 atoms, 180 k-points, 1,440-point k-mesh for the density of states): 13 s on 16 vCPUs (Intel Xeon).", "Together these used 11 vCPU-minutes."]}}